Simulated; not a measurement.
{"formula": "LaIr3", "space_group": "R-3m", "property": "relaxed structure and ground state", "method": {"name": "SCAN", "program": "VASP 6.6.1", "in_general": "The crystal is relaxed with density functional theory in VASP, a plane-wave PAW code, using SCAN, a meta-GGA functional, with spin. DFT starts from a learned potential's guess (PET-MAD or PET-OMat) where that lies near the starting structure, and from the starting structure too where the guess goes far. A few collinear magnetic orders are tried wherever a moment survives, and the relaxation keeps the starting symmetry unless such an order lowers it. All this is at 0 K, for perfectly ordered crystals, without zero-point energy, spin–orbit coupling, a Hubbard U or long-range dispersion forces. VASP gives the energies, forces and stresses, and our own optimiser moves the atoms and the cell, with the stress corrected for the finite cutoff."}, "values": {"volume_Å3_per_atom": 18.16, "density_g_per_cm3": 16.36, "formation_energy_eV_per_atom": -0.62, "band_gap_eV": 0.0, "magnetic_order": "none"}, "structure": {"cell": {"a": 5.359, "c": 26.281}, "sites": [["La", "3a", 0, 0, 0], ["La", "6c", 0, 0, 0.1399], ["Ir", "3b", 0, 0, 0.5], ["Ir", "6c", 0, 0, 0.3309], ["Ir", "18h", 0.1634, 0.8366, 0.4129]], "relaxed_in": "SCAN", "starting_structure": "a calculated one from the Materials Project", "before_relaxation": {"space_group": "R-3m", "cell": {"a": 5.393, "c": 26.583}, "sites": [["La", "3a", 0, 0, 0], ["La", "6c", 0, 0, 0.1396], ["Ir", "3b", 0, 0, 0.5], ["Ir", "6c", 0, 0, 0.3313], ["Ir", "18h", 0.1641, 0.8359, 0.4134]]}}, "notes_on_the_results": {"notes": ["Relaxed LaIr₃: space group R-3m, 12 atoms in the primitive cell, 18.16 Å³ per atom, 16.36 g/cm³", "Neighbours: La1 has 18 Ir (6 at 3.09 and 12 at 3.40 Å) and 2 La at 3.68 Å. La2 has 12 Ir (6 at 3.11, 3 at 3.17 and 3 at 3.38 Å) and 4 La (3 at 3.40 and 1 at 3.68 Å). Ir1 has 6 Ir at 2.75 Å and 6 La at 3.17 Å [icosahedron]. Ir2 has 9 Ir (3 at 2.57, 3 at 2.63 and 3 at 3.10 Å) and 3 La at 3.09 Å. Ir3 has 7 Ir at 2.57 to 2.75 Å and 5 La (2 at 3.11, 1 at 3.38 and 2 at 3.40 Å) [icosahedron].", "Formation energy: −0.620 eV per atom, from double hcp La (space group P6_3/mmc) and fcc Ir (space group Fm-3m).", "Magnetism: no moments. No lower state came from starting with parallel spins.", "Band gap (SCAN): none, so it is a metal. The density of states at the Fermi level, averaged over about 0.1 eV, is 0.74 per eV per atom."]}, "run_times": {"this_calculation": ["VASP, SCAN single point, 3 runs (12 atoms, light settings): from 4.5 min (25 k-points, spin-polarised) to 11 min (108 k-points, spin-polarised) on 4 vCPUs (Intel Xeon), summing to 24 min.", "VASP, SCAN single point (12 atoms, 256 k-points): 7.1 min on 16 vCPUs (AMD EPYC).", "The learned potential PET-OMat, finite-difference Hessian to precondition DFT's relaxation (12 atoms): 10 s on 4 vCPUs (Intel Xeon).", "VASP, SCAN relaxation (12 atoms, 108 k-points, 4 steps): 9.4 min on 16 vCPUs (AMD EPYC).", "VASP, SCAN single point with band energies (12 atoms, 242 k-points, bands at 68 k-points): 12 min on 16 vCPUs (AMD EPYC).", "Together these used 9.1 vCPU-hours."]}}